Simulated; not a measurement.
{"property": "binding of a point defect to a dislocation", "host": "AlSb", "host_structure": "zinc-blende", "dislocation": "30° Shockley partial", "burgers_vector": "1/6⟨112⟩, 2.52 Å long", "line": "⟨110⟩", "glide_plane": "{111}", "core": "Sb core", "form": "glide set, with its core atoms paired along the line", "defect": "Cu in place of Al", "series": ["Substitutes for Al, and its vacancy, at the 30° Shockley partial (Sb core) in AlSb, by defect", "Cu in place of Al at the dislocations of AlSb, by dislocation"], "definition": "The defect's energy in the perfect crystal less that at its best place found at the core, each over the same cell without it, so that a positive value means attraction. The defect is defined by the atoms added and removed, and may take any shape. The main value has the Fermi level at the middle of each method's own gap, and on each side the charge that HSE06 makes stable there, among those found. The cores' own bands keep their filling.", "cell": "A periodic cell of 576 atoms, 17.5 Å long along the line, has two straight dislocations of opposite sign, joined by a ribbon of intrinsic stacking fault. Each lies 21 Å from the nearest other, and the cell was strained to cancel its mean stress, except along the line. The two cores are chemically unlike, and can carry opposite charges, which shifts each one's electrostatic potential. One dislocation takes the defect.", "method": "Plane-wave PAW DFT in our DFT code, at 0 K, with no vibrations or spin–orbit coupling. Every run has a cutoff of 330 eV (the middle of its fade, and below the program's default for many elements), with our DFT code's larger frozen core for Sb, and Gaussian smearing of 0.01 eV. r²SCAN relaxed the structures, at its own lattice. The values in HSE06 and a dielectric-dependent r²SCAN hybrid (9.7% exact exchange, which is 1/ε∞ in r²SCAN) are single points on those. Each supercell's energy follows our DFT code's search for lower electronic states, magnetic ones included. The reference is a perfect supercell of 576 atoms with the same length along the line. Forces are under 0.02 eV/Å, at the k-point (¼, ¼, ¼). Charged cells have Kumagai and Oba's correction, with r²SCAN's static permittivity (a mean of 11.6), and the two cells are aligned by the potential at the atoms farthest from the cores. A charge counts only where our own test finds its carriers bound to the defect, and not spread through the cell or along a core. A carrier that only a hybrid's own relaxation would trap is missed.", "search": "At the core the learned potential PET-MAD made 68 relaxations, from unlike sites and from random leaps. At each charge of the main search another learned potential relaxed 48 starts. DFT relaxed 21 structures: the lowest of those and some sites picked for their strain or bonding, and at other charges its own lowest and some with a bond opened. The perfect crystal was searched likewise, with 8 in DFT.", "known_errors": "This kind of calculation missed its small check against measurements. In Si, r²SCAN binds neutral O 44% and neutral B 90% more strongly than measured, and neutral Au 53% more weakly, though measurements average over sites. A weaker check of sites, mostly against images of nitride alloys, passed with 9 of 10: in eight cases in GaN, AlN and diamond (four from one experiment) r²SCAN puts the solute on the observed side of the core, as its size alone would, and in GaN it picks the dislocation that gathers more Al, but not the one that gathers more Mg. Binding energies in other hosts, and the charge levels, are unchecked. In 15 repeats, a cell with 1.8 times the atoms changed r²SCAN's binding by 0.025 eV (3%) on average, and by up to 0.08 eV (20%) for a charged dopant in GaAs. In 5, a longer line changed it by 0.016 eV (1%) on average. In 29 random cases, two searches from different seeds, one twice as wide and neither with exchanges of atoms, gave main values within 0.05 eV in 25. For a vacancy and an interstitial in SiC they differed by 0.6 and 0.7 eV (19 and 66%). In 6 cases the energy at some charge differed by over 0.1 eV, so the other charges and the levels are less sure. On 67 bindings in 14 semiconductors, r²SCAN in VASP differed by 0.024 eV (2%) on average, and at most by 0.18 eV (43%), for Cu in InP. That leaves out five in which VASP ended in another spin state, and those in which it gave no value. In 58 tests of r²SCAN, PBEsol and RPBE on small cells, these settings gave forces within 0.5% of those at 600 eV with the default cores.", "doubts": ["A charged defect's binding here includes the electrostatic potential of a charged line, which depends on the distance to the other core, and in a real crystal on its screening."], "charge": {"at_the_core": -2, "in_the_perfect_crystal": -2}, "binding_energy_eV": {"r²SCAN": 0.59, "HSE06": 0.62, "dielectric-dependent r²SCAN hybrid": 0.62}, "agreement": "All find attraction. They span 0.03 eV, or 5% of their mean size.", "by_charge": {"+2": {"r²SCAN at the core": "leaves holes in a band", "r²SCAN in the perfect crystal": "4 Sb at 2.54–2.58 Å, 0.0 μB, and metastable, as freeing carriers to a band gains 0.09 eV"}, "+1": {"r²SCAN at the core": "not calculated", "r²SCAN in the perfect crystal": "4 Sb at 2.55–2.58 Å, 1.0 μB"}, "0": {"r²SCAN at the core": "4 Sb at 2.59–2.60 Å, 0.0 μB", "r²SCAN in the perfect crystal": "4 Sb at 2.56–2.57 Å, 0.0 μB", "binding_eV": {"r²SCAN": 0.8, "HSE06": 0.9}}, "−1": {"r²SCAN at the core": "4 Sb at 2.60 Å, 1.0 μB", "r²SCAN in the perfect crystal": "4 Sb at 2.55–2.58 Å, 1.0 μB", "binding_eV": {"r²SCAN": 0.72, "HSE06": 0.79}}, "−2": {"r²SCAN at the core": "4 Sb at 2.57–2.59 Å, 0.0 μB", "r²SCAN in the perfect crystal": "4 Sb at 2.54–2.55 Å, 0.0 μB", "binding_eV": {"r²SCAN": 0.59, "HSE06": 0.62}}, "−3": {"r²SCAN at the core": "4 Sb at 2.57–2.59 Å, 1.0 μB, but not stable while the clean core is neutral, so the core itself may hold these carriers", "r²SCAN in the perfect crystal": "not calculated"}}, "charge_levels": {"about": "Transitions between the charges that count, in eV above the perfect crystal's valence edge, so with no shallow, hydrogen-like ones. HSE06 has only the charges that r²SCAN makes stable in or near its gap, at the core or in the crystal. The core's are given only within the window in which the clean core stays neutral, as judged by the clean array's bands and by opening a bond to trap two carriers.", "r²SCAN": {"crystal's_gap": 1.52, "in_the_perfect_crystal": {"+1/0": 0.01, "0/−1": 0.18, "−1/−2": 0.51}, "window": [0.14, 0.78], "at_the_core": {"0/−1": 0.26, "−1/−2": 0.64}, "binding_eV_with_the_Fermi_level_at_the_window's_ends": [0.8, 0.59]}, "HSE06": {"crystal's_gap": 1.79, "in_the_perfect_crystal": {"+1/0": 0.0, "0/−1": 0.2, "−1/−2": 0.56}, "window": [0.14, 1.01], "at_the_core": {"0/−1": 0.31, "−1/−2": 0.73}, "binding_eV_with_the_Fermi_level_at_the_window's_ends": [0.9, 0.62]}}, "by_place": {"about": "r²SCAN's binding at each unlike place that it relaxed, with the charge 0 there and in the perfect crystal.", "columns": ["x from the core's middle (Å)", "y", "the clean site's volume (% over the crystal's)", "nearest atoms", "binding (eV)"], "rows": [[-2.4, 0.0, 6.5, "4 Sb at 2.59–2.60 Å", 0.8], [2.1, 0.0, 7.0, "4 Sb at 2.59–2.61 Å", 0.72], [2.3, 0.0, -0.9, "4 Sb at 2.53–2.59 Å", 0.43], [1.1, -7.3, -2.6, "4 Sb at 2.53–2.56 Å", 0.22], [-9.6, 10.7, 0.1, "4 Sb at 2.55–2.58 Å", 0.04, "between the dislocations"]]}, "structures_in_r²SCAN": {"about": "Of the main states. Atoms are given in Å from the guest, with z along the line, and at the core y normal to {111}. The crystal's nearest neighbours are 2.68 Å apart. A Löwdin charge depends on its basis, and suits only a comparison of the two places.", "clean_core": {"period_ang": 8.74, "in_8.74_ang_of_line": {"rings_of_3_4_5_or_7_atoms": {"5": 3}, "atoms_without_their_four_usual_neighbours": {"Sb bonded to 3 Al and 1 Sb": 2}}, "shortest_and_longest_bonds_ang": {"Al–Sb": [2.63, 2.77], "Sb–Sb": [2.93, 2.93]}, "least_and_greatest_bond_angle_deg": [92, 124]}, "at_the_core": {"ang_from_the_core's_middle": 2.1, "side": "level with its middle", "clean_site's_Voronoi_volume_percent_over_the_crystal's": 7.0, "clean_site's_neighbours": {"Sb": 4}, "electron's_potential_energy_at_the_clean_site_over_the_far_atoms'_eV": -0.37, "nearest_atoms": "4 Sb at 2.57–2.59 Å", "ang_off_its_site": 0.04, "host_atoms_that_moved_over_0.3_bonds": 0, "Lowdin_charge_e": 0.65, "moment_added_to_the_cell_muB": 0.0, "charge_correction_eV": 0.24, "atoms": ["Cu 0.00 0.00 0.00", "Sb -2.17 -0.99 0.96", "Sb 1.42 -0.88 1.96", "Sb 1.18 -0.82 -2.14", "Sb -0.25 2.50 -0.61", "Al -1.54 3.49 1.45", "Al 0.22 0.00 4.13", "Al 2.22 3.54 -0.49", "Al -2.27 -3.60 0.42", "Al 1.47 -3.46 -2.14", "Al 3.87 0.01 1.99", "Al 3.70 0.01 -2.37", "Al 1.52 -3.51 2.25", "Al 0.25 0.01 -4.50", "Sb -0.20 2.64 3.73", "Sb -2.20 -1.07 3.90", "Al -4.58 0.02 0.78", "Al -1.50 3.50 -2.80", "Sb 3.61 2.68 1.71"]}, "in_the_perfect_crystal": {"nearest_atoms": "4 Sb at 2.54–2.55 Å", "ang_off_its_site": 0.0, "host_atoms_that_moved_over_0.3_bonds": 0, "Lowdin_charge_e": 0.65, "moment_added_to_the_cell_muB": 0.0, "charge_correction_eV": 0.24, "atoms": ["Cu 0.00 0.00 0.00", "Sb 1.20 -0.85 -2.08", "Sb 1.20 -0.85 2.08", "Sb -2.40 -0.85 0.00", "Sb 0.00 2.55 0.00", "Al -2.53 -3.49 0.00", "Al -3.75 -0.03 -2.12", "Al 2.44 3.55 0.00", "Al -1.22 3.55 -2.12", "Al -3.75 -0.03 2.12", "Al 1.27 -3.49 -2.19", "Al 0.05 -0.03 -4.31", "Al -1.22 3.55 2.12", "Al 1.27 -3.49 2.20", "Al 3.71 -0.03 -2.19", "Al 0.05 -0.03 4.31", "Al 3.71 -0.03 2.20"]}}, "run_times": ["r²SCAN relaxation of the host alone in the dipole's cell, with a search for lower electronic states, in our DFT code (576 atoms): 37 s on one H100.", "a search of a defect's sites and shapes, with the learned potential PET-MAD, 2 runs (576 atoms): 177 to 273 s each on 16 vCPUs (AMD EPYC).", "r²SCAN relaxation of the defect in the dipole's cell, with a search for lower electronic states, in our DFT code, 21 runs (576 atoms): 46 to 111 s each on one H100.", "relaxations with a learned potential, and not DFT, 10 runs (576 atoms): 5 to 13 s each on one shared H100.", "HSE06 single point of the defect in the dipole's cell, with a search for lower electronic states, in our DFT code, 5 runs (576 atoms): 90 to 104 s each on one H100.", "HSE06 single point of the host alone in the dipole's cell, with a search for lower electronic states, in our DFT code (576 atoms): 66 s on one H100.", "r²SCAN relaxation of carriers that the clean core traps, in the dipole's cell, with a search for lower electronic states, in our DFT code, 2 runs (576 atoms): 40 to 42 s each on one H100.", "HSE06 single point of carriers that the clean core traps, in the dipole's cell, with a search for lower electronic states, in our DFT code (576 atoms): 70 s on one H100.", "dielectric-dependent r²SCAN hybrid single point of the defect in the dipole's cell, with a search for lower electronic states, in our DFT code (576 atoms): 105 s on one H100.", "dielectric-dependent r²SCAN hybrid single point of the host alone in the dipole's cell, with a search for lower electronic states, in our DFT code (576 atoms): 89 s on one H100.", "r²SCAN relaxation of the host alone in the perfect supercell, with a search for lower electronic states, in our DFT code (576 atoms): 31 s on one H100.", "r²SCAN relaxation of the defect in the perfect supercell, with a search for lower electronic states, in our DFT code, 8 runs (576 atoms): 47 to 242 s each on one H100.", "HSE06 single point of the defect in the perfect supercell, with a search for lower electronic states, in our DFT code, 5 runs (576 atoms): 90 to 972 s each on one H100.", "HSE06 single point of the host alone in the perfect supercell, with a search for lower electronic states, in our DFT code (576 atoms): 67 s on one H100.", "dielectric-dependent r²SCAN hybrid single point of the defect in the perfect supercell, with a search for lower electronic states, in our DFT code (576 atoms): 106 s on one H100.", "dielectric-dependent r²SCAN hybrid single point of the host alone in the perfect supercell, with a search for lower electronic states, in our DFT code (576 atoms): 93 s on one H100."]}